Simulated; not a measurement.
{"formula": "La2CoNiC", "space_group": "P4/mmm", "property": "magnetic ground state among collinear orders", "method": {"name": "r²SCAN", "program": "dft", "known_error": "On metals of V to Ni other than oxides and halides in our tests, it told rightly whether a magnet has a net moment or is an antiferromagnet in 82 of 96, made strong magnets' net moments 14% too large on average, and gave moments to 13 of 22 that have no magnetic order. Its competing phases and elements may have used any of our builds. Put on one zero, their energies agreed within 0.13 meV per atom in nine of ten, but about one magnetic run in fifty ended in another state."}, "notes": ["The moments are spins alone, and a site's is that within a sphere whose radius is about 0.4 of its atom's shortest bond.", "r²SCAN puts the magnetic metals Cr, Fe and Co too low in energy beside many of their compounds, so one that has been made can seem unstable, most of all where that element is among its competing phases.", "Plain r²SCAN's moments in the antiferromagnetic metals that we tested were about right where the measured ones are large, but 1 to 2 μB too high where those are about 2 μB or less. Plain r²SCAN also gives moments, small or large, to many metals that have no magnetic order."], "caution": "Some of these results are doubtful; see the notes after them.", "structure": {"cell": {"a": 5.271, "c": 3.6}, "sites": [["La", "2e", 0, 0.5, 0.5], ["Co", "1a", 0, 0, 0], ["Ni", "1c", 0.5, 0.5, 0], ["C", "1b", 0, 0, 0.5]], "relaxed_in": "r²SCAN", "starting_structure": "a calculated one from the Alexandria database"}, "values": {"magnetic_order": "antiferromagnetic", "kind_of_order_is_decided_in_this_method": true, "net_moment_μB_per_formula_unit": 0.0, "site_moments_μB": {"Co": [1.04, -1.04], "Ni": [0.2, -0.2]}, "list_of_orders": [{"order": "the ground state's order (spins opposed in all of the Co–Co pairs at 3.57 Å and none at 5.27 Å)", "energy_meV_per_magnetic_atom": -57}, {"order": "spins opposed in all of the Co–Co pairs at 3.57 Å and 1/4 at 5.27 Å", "energy_meV_per_magnetic_atom": -51}, {"order": "spins opposed in all of the Co–Co pairs at 3.57 Å and half at 5.27 Å", "energy_meV_per_magnetic_atom": -46}, {"order": "spins opposed in all of the Co–Co pairs at 3.57 Å and all at 5.27 Å", "energy_meV_per_magnetic_atom": -39}, {"order": "no moments", "energy_meV_per_magnetic_atom": 0}]}, "ground_state": {"method": "r²SCAN", "program": "dft", "energy_above_hull_meV_per_atom": 98}, "notes_on_the_results": {"notes": ["By their coarse meshes of k-points, the list's energies can be several meV off.", "Spins are opposed in all of the Co–Co pairs at 3.60 Å. The spins form alternating (001) layers, 3.6 Å apart.", "This is the lowest state found from ten collinear starts. The list's distances and energies, per Co, are from rougher runs with fewer k-points, on the structure relaxed from parallel spins. With the two compared states relaxed and with the full k-points, this state lies 55 meV per Co below the state without moments."]}}